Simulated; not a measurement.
{"formula": "Ag2PdF5", "space_group": "Immm", "property": "dielectric response", "method": {"name": "r²SCAN finite displacements for the vibrations and the Born charges, by forces and Berry phases, and HSE06 perturbation theory for the electronic permittivity, at 0 K, in its magnetic order and averaged over that order's domains", "program": "dft", "known_error": "In our tests of this method on magnetic insulators in which HSE06 gave a value, most of them with a U, the electronic permittivity was typically 5% from the measured one (12 crystals, whose mean errors reached 10%), and the static one typically 7% (15, many measured at room temperature, whose mean errors reached 21%), but no tested crystal had a moment on a 4d or 5d metal."}, "notes": ["Perturbation theory here doesn't take r²SCAN with spin, so the electronic permittivity is HSE06's, on the same structure.", "The indices and the reflectance, at normal incidence, hold well below the gap and above the vibrations, and the polarisability is by Clausius and Mossotti's relation. A single permittivity is a mean over directions, and the single index and the reflectance follow from the mean electronic permittivity. The principal indices are listed lowest first, and the birefringence is their spread.", "Tensors have x along a and y in the plane of a and b, and a Born tensor is that of the atom at its site's listed position, with a row for each direction of the field. An element's sites are numbered in the structure's order.", "The listed frequencies are harmonic, at Γ and transverse, with each degenerate set given once. Stability away from Γ wasn't calculated.", "The remaining notes are on the crystal's structure and ground state.", "r²SCAN can choose the wrong magnetic order, or give one to a crystal that really has none."], "caution": "Some of these results are doubtful; see the notes after them.", "structure": {"cell": {"a": 4.191, "b": 5.411, "c": 9.954}, "sites": [["Ag", "4i", 0, 0, 0.3549], ["Pd", "2a", 0, 0, 0], ["F", "2b", 0, 0.5, 0.5], ["F", "8l", 0, 0.2535, 0.1412]], "relaxed_in": "r²SCAN", "starting_structure": "a calculated one from the Alexandria database"}, "values": {"static_permittivity": 8.63, "electronic_permittivity": 3.71, "ionic_permittivity": 4.93, "refractive_index": 1.93, "principal_refractive_indices": [1.77, 1.78, 2.196], "birefringence": 0.426, "reflectance_below_the_gap": 0.1, "electronic_polarisability_Å3_per_formula_unit": 12.8, "static_permittivity_tensor": [[8.2, 0, 0], [0, 10.7, 0], [0, 0, 7.04]], "electronic_permittivity_tensor": [[4.82, 0, 0], [0, 3.13, 0], [0, 0, 3.17]], "born_charges_e": [{"site": "Ag", "mean": 1.44, "tensor": [[1.47, 0, 0], [0, 1.49, 0], [0, 0, 1.35]]}, {"site": "Pd", "mean": 2.79, "tensor": [[2.96, 0, 0], [0, 2.79, 0], [0, 0, 2.62]]}, {"site": "F1", "mean": -1.4, "tensor": [[-2.86, 0, 0], [0, -0.87, 0], [0, 0, -0.48]]}, {"site": "F2", "mean": -1.07, "tensor": [[-0.76, 0, 0], [0, -1.23, -0.56], [0, -0.34, -1.21]]}], "infrared_active_frequencies_cm-1": [78, 98, 111, 164, 191, 227, 255, 288, 503, 523, 524], "permittivity_that_each_adds": [2.21, 1.0, 0.61, 0.0, 0.01, 0.05, 0.24, 0.12, 0.24, 0.27, 0.16], "other_optical_frequencies_cm-1": [67, 81, 93, 107, 107, 178, 200, 252, 351, 504], "highest_polar_longitudinal_frequency_cm-1": 568}, "ground_state": {"method": "r²SCAN", "program": "dft", "energy_above_hull_meV_per_atom": 7, "magnetic_order": "antiferromagnetic"}, "notes_on_the_results": {"notes": ["Of the 4.93 that the ions add to the mean permittivity, 2.21 comes from the vibration at 78 cm⁻¹ (kinetic energy 43% Ag, 35% F and 22% Pd), 1.00 from that at 98 cm⁻¹ (46% Ag, 30% F and 24% Pd) and 0.61 from that at 111 cm⁻¹ (46% Ag, 39% Pd and 15% F). The polar vibrations' mean frequency, weighted by what each adds and taken over inverse squares, is 97 cm⁻¹.", "The lowest optical vibration's kinetic energy is 91% Ag, and the highest one's 72% F and 28% Pd.", "Where the gap without exact exchange is narrow or closed, as it is here, HSE06's electronic permittivity can be far off.", "Whether it has a gap depends on its magnetic state, since it is a metal in at least one other that was tried.", "The structure's symmetry forbids piezoelectricity.", "For comparison, the crystal was relaxed again and calculated wholly in PBEsol, with a U of 3.5 eV on Pd. Its volume there is 1.2% smaller. Its gap on the k-mesh is then 1.27 eV. That gives a mean electronic permittivity of 5.90 and a static one of 12.3, with the lowest vibration at 66 cm⁻¹. That relaxation, and any run in PBEsol with phonons or Berry phases, count in this record's times, but not in its values.", "The remaining notes are on the crystal's structure and ground state.", "The crystal's relaxation began in space group C2/m with 8 atoms in the primitive cell, and ended within 0.03 Å of the higher symmetry of space group Immm.", "The crystal lies 7 meV per atom above another structure of this formula, one from Alexandria in space group C2/c.", "Without a U, the gap in r²SCAN of a compound with moments on an open d shell can be several times too narrow."]}, "run_times": {"this_property": ["r²SCAN finite-difference Γ-point phonons with their ground state (16 atoms, 168 k-points, spin-polarised): 20 min on 16 vCPUs (Intel Xeon).", "r²SCAN single point with Berry-phase polarisation, 25 runs (16 atoms, 210 k-points, spin-polarised): 34 s to 2.3 min each on 16 vCPUs, summing to 28 min.", "HSE06 single point (16 atoms, 48 k-points, spin-polarised): 86 s on 16 vCPUs (Intel Xeon).", "HSE06 DFPT permittivity and Born charges with their ground state (16 atoms, 48 k-points, further k-points of its own for the field's response, spin-polarised): 2.1 h on 32 vCPUs (Intel Xeon).", "PBEsol+U single point, 4 runs (16 atoms, spin-polarised): from 8 s (24 k-points, light settings) to 34 s (48 k-points) on 4 vCPUs (Intel Xeon), summing to 81 s.", "PBEsol+U search for the lowest filling of the orbitals, 2 runs (16 atoms, 12 k-points, spin-polarised, light settings): 6 to 10 s each on 4 vCPUs (Intel Xeon).", "PBEsol+U relaxation, 2 runs (16 atoms, spin-polarised): 23 s (168 k-points, 2 steps) and 29 s (48 k-points, 8 steps) on 16 vCPUs (Intel Xeon).", "PBEsol+U single point with band energies, 2 runs (16 atoms, 168 k-points, spin-polarised): 18 s (bands at 44 k-points) and 60 s (bands at 191 k-points) on 16 vCPUs (Intel Xeon).", "PBEsol+U DFPT Γ-point phonons, permittivity and Born charges with their ground state (16 atoms, 120 k-points, spin-polarised): 91 min on 16 vCPUs (Intel Xeon).", "Together these used 104 vCPU-hours."]}}